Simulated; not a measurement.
{"fragment": "cyclo[CCCH2CH2CCCH2CH2]", "formula": "C8H8", "face": "Ir(100)", "about": "Part of a network of reactions for the thermal atomic layer deposition of Ir on itself. The slab was cut from the crystal at rev-vdW-DF2's lattice (a = 3.859 Å), and is 7.7 Å thick, with its lowest 60% of atoms held. In rev-vdW-DF2 its surface energy is 22% above that of the lowest face that was tried, (111). In rev-vdW-DF2's tests of this slab with Cl, CO and an adatom, a finer k-mesh than the energies' moved an energy of adsorption by up to 0.009 eV (0.5%), a wider cell (where the site was the same) by 0.02 eV (0.9%), and more held layers by 0.06 eV (3.3%), where the percentages are of those energies' mean size. This face is as it was cut. A real clean Ir(100) takes on a denser, nearly hexagonal top layer, which many adsorbates undo, and which wasn't calculated.", "method": "Plane-wave PAW DFT. rev-vdW-DF2 made the structures and vibrations, from starts that learned potentials proposed, and r²SCAN+rVV10, optB88-vdW and RPBE are single points on those structures. optB88-vdW is close kin to rev-vdW-DF2, so their agreement shows little, and RPBE has no dispersion, so it binds large fragments too weakly. A star marks what is adsorbed. Each fragment is alone in its cell on a clean face, where a film that grows is crowded and rough. Energies are electronic, with no zero-point energy unless they say so. The slab is Ir80, with its lowest 48 atoms held, in a cell of 1.19 nm² by 25 Å, with a dipole correction. Its k-mesh is 2×2 shifted for structures and 3×3 shifted for energies, which are extrapolated from a Gaussian smearing of 0.2 eV. Each energy had a search for lower electronic states. rev-vdW-DF2's also tested for a magnet, and the other methods have spin only where it found one. Free molecules and solids were relaxed in rev-vdW-DF2 too, in cells and meshes of their own, and each method has one cutoff for them and the slab. Atoms count as bonded within 1.22 times the sum of their covalent radii plus 0.1 Å, and hollows of different stacking aren't told apart. Wavenumbers are with the slab held still, so by the reduced mass the stretch of a bond to one of its atoms is too low, by up to about half where that atom is much the lighter.", "search": "The learned potential PET-MAD relaxed 112 starts, which were made by docking it at random sites. It then tried 96 changes to the lowest. Another learned potential relaxed 144 more starts. DFT relaxed 2 of the proposed structures.", "known_errors": ["Against 9 binding energies of H, O and small molecules on Ru, Rh and Ir, derived from measurements, the mean absolute error was 0.33 eV (29% of the mean size) in rev-vdW-DF2, 0.49 (43%) in r²SCAN+rVV10, 0.33 (29%) in optB88-vdW and 0.29 (25%) in RPBE. In rev-vdW-DF2, all of them were too strong. RPBE's error is mostly that of NH₃ and two alkanes, which it binds too weakly or not at all. In rev-vdW-DF2, 7 differences between them of over 0.2 eV (0.61 on average) were 25% off, and 100% had the right sign. So rev-vdW-DF2 missed our pass mark (0.2 eV and 25%, with differences under 50% off and 85% right in sign). Trends between faces are barely tested. No measured case had a halogen, a precursor or a large ligand, or was on Mo or a compound.", "A random 75 early fragments were searched again, about three times as hard and from another seed. In rev-vdW-DF2 that found a state over 0.1 eV lower (3% of a mean formation energy) in 6 of them, by at most 0.8 eV. The larger ones among them had had about 50 to 65 starts on PET-MAD, where later ones have 112."], "formation_energy_eV": {"reaction": "8 CH4(g) → cyclo[CCCH2CH2CCCH2CH2]* + 12 H2(g)", "rev-vdW-DF2": 5.87, "r²SCAN+rVV10": 6.6, "optB88-vdW": 6.07, "RPBE": 8.89, "range": "3.02 eV, 44% of their mean size (0.73 eV without RPBE)", "signs": "agree"}, "in_rev-vdW-DF2": {"bonded": "C to 2 Ir (×4)", "bonds_to_the_slab_Å": {"C1–Ir(s)": [2.12, 2.13], "C2–Ir(s)": [2.12, 2.13], "C9–Ir(s)": [2.12, 2.13], "C10–Ir(s)": [2.12, 2.13]}, "own_bonds_Å": {"C1–C2": 1.47, "C2–C3": 1.52, "C3–C6": 1.6, "C6–C9": 1.53, "C9–C10": 1.47, "C10–C11": 1.53, "C1–C14": 1.52, "C11–C14": 1.6}, "bader_charge_e": -0.6, "bader_charges_e": {"C1": -0.22, "C2": -0.22, "C3": 0.04, "C6": 0.04, "C9": -0.22, "C10": -0.22, "C11": 0.04, "C14": 0.04}, "work_function_eV": {"clean": 5.81, "with_it": 4.89}, "d_band_centre_of_the_bonded_atoms_when_clean_eV": -2.02, "largest_move_of_a_slab_atom_Å": 0.1, "wavenumbers_cm-1": "154 159 200 204 295 302 308 363 380 393 463 569 576 608 612 730 744 809 813 814 836 897 964 989 1012 1039 1082 1141 1142 1161 1176 1199 1221 1250 1263 1264 1403 1414 1430 1444 2929 2937 2940 2948 2994 2995 3009 3011", "poses_and_their_eV_above_it_on_the_structures_mesh": [["C to 2 Ir (×4)", 0.0], ["C to 2 Ir (×4)", 0.02]], "structure_Å": "C1 0.00 0.00 1.57; C2 0.00 1.46 1.57; C3 -0.52 2.22 2.79; H4 -0.13 1.78 3.72; H5 -0.17 3.26 2.74; C6 -2.12 2.22 2.79; H7 -2.46 3.26 2.74; H8 -2.50 1.78 3.72; C9 -2.63 1.46 1.57; C10 -2.63 0.00 1.57; C11 -2.12 -0.76 2.79; H12 -2.46 -1.80 2.74; H13 -2.50 -0.32 3.72; C14 -0.52 -0.76 2.79; H15 -0.13 -0.32 3.72; H16 -0.17 -1.80 2.74; Ir(s) -1.32 -0.62 0.01; Ir(s) 1.38 -0.64 0.09; Ir(s) -1.32 2.09 0.01; Ir(s) 1.38 2.10 0.09; Ir(s) -4.02 2.10 0.09; Ir(s) -4.02 -0.64 0.09"}, "run_times": ["a search for a fragment's poses with the learned potential PET-MAD (96 atoms): 525 s on 16 vCPUs (AMD EPYC).", "relaxations with a learned potential, and not DFT (96 atoms): 13 s on one shared H100.", "rev-vdW-DF2 relaxation of a slab, 3 runs (80 to 96 atoms): 58 to 174 s each on 16 vCPUs (AMD EPYC, Intel Xeon).", "rev-vdW-DF2 single point on a slab, with a search for lower electronic states, 3 runs (80 to 96 atoms): 29 to 641 s each on 16 vCPUs (AMD EPYC, Intel Xeon).", "r²SCAN+rVV10 single point on a slab, with a search for lower electronic states, 2 runs (80 to 96 atoms): 193 to 264 s each on 16 vCPUs (AMD EPYC).", "optB88-vdW single point on a slab, with a search for lower electronic states, 2 runs (80 to 96 atoms): 49 to 208 s each on 16 vCPUs (AMD EPYC, Intel Xeon).", "RPBE single point on a slab, with a search for lower electronic states, 2 runs (80 to 96 atoms): 56 to 135 s each on 16 vCPUs (AMD EPYC, Intel Xeon).", "rev-vdW-DF2 force constants of an adsorbate by finite differences in the DFT code, 3 runs (96 atoms): 892 to 1,633 s each on 16 vCPUs (AMD EPYC, Intel Xeon)."]}